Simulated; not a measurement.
{"formula": "MnCo2", "space_group": "Cmcm", "property": "magnetic moments under pressure", "method": {"name": "r²SCAN, from cells of slightly less and more volume with the shape and atoms relaxed, at 0 K", "program": "dft", "known_error": "In our tests of r²SCAN on three strongly magnetic metals, the net moment's fall with pressure was within 12% of the measured one in two of them, but three times too small in YFe₂, and in 29 crystals whose d ln m/d ln V was 1 or more, another meta-GGA found no magnetic order in half, and typically differed by a factor of two in the rest."}, "notes": ["r²SCAN can give V, Cr or Mn moments that are too large, or that the real metal lacks, and may then make it far too soft. In one test, on ten metals in which a third or more of the atoms were of those elements and had at least 1 μB, three bulk moduli were 24 to 43% below the measured ones, and the rest within 18%.", "The remaining notes are on the crystal's structure and ground state.", "r²SCAN puts the magnetic metals Cr, Fe and Co too low in energy beside many of their compounds, so one that has been made can seem unstable, most of all where that element is among its competing phases.", "r²SCAN can give a metal moments that are too large, or that the real one lacks, and can choose the wrong order.", "r²SCAN's large moments on Mn made several metals' volumes over 5% too large in our tests."], "caution": "The crystal's structure or ground state is in some doubt; see the notes after the results.", "structure": {"cell": {"a": 2.849, "b": 12.211, "c": 4.041}, "sites": [["Mn", "4c", 0, 0.0811, 0.25], ["Co", "4c", 0, 0.4108, 0.25], ["Co", "4c", 0, 0.7544, 0.25]], "relaxed_in": "r²SCAN", "starting_structure": "a calculated one from the Alexandria database"}, "values": {"log_moment_slope_with_log_volume": 0.46, "hydrostatic_bulk_modulus_GPa": 173}, "ground_state": {"method": "r²SCAN", "program": "dft", "energy_above_hull_meV_per_atom": 16, "magnetic_order": "ferromagnetic"}, "notes_on_the_results": {"notes": ["With 2% less and more volume (steps of 0.02 in ln V), and the shape and atoms relaxed, in the same magnetic order, the pressure changes by +3.66 and −3.25 GPa, which is a bulk modulus of 173 GPa. Each 1% of volume changes a by 0.34%, b by 0.34% and c by 0.32%.", "The integral of the spin density's size, which is 2.58 μB per atom, changes by −0.89% when squeezed and by +0.95% when stretched, so d ln m/d ln V is 0.46. The net moment changes by −0.050 and +0.057 μB per formula unit.", "The remaining notes are on the crystal's structure and ground state.", "The crystal's relaxation moved far from the starting structure.", "The crystal lies 16 meV per atom above another structure of this formula, one from our own calculations in space group Cmmm."]}, "run_times": {"this_property": ["r²SCAN relaxation in a fixed cell, 6 runs (6 atoms, 1,296 k-points, spin-polarised): from 7 s (1 step) to 22 s (3 steps) on 16 vCPUs, summing to 73 s."]}}